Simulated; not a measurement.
{"formula": "SnO2", "space_group": "P4_2/mnm", "property": "a dopant's or impurity's charge states, levels and formation energy", "of": {"defect": "Zr on Sn's site"}, "series": ["Guests on Sn's site in SnO2 (P4_2/mnm)", "Zr on Sn's site in different crystals"], "results": {"r²SCAN": {"method": {"name": "r²SCAN supercell at one k-point, searched from several starting structures in PBEsol, corrected for its size, and set against HSE06's band edges, with the energies of the states that are stable or nearly so from a larger supercell of 144 atoms", "program": "VASP 6.6.1 for the supercells and the alignment of the band edges, and our DFT code for the host's permittivities, gap in HSE06 and competing phases, with our own scripts for the search, the relaxations and the size correction", "known_error": "As it's run here, against 33 measured levels of 4d and 5d metals on a site (21 in Si or Ge), this method was 0.18 eV off on average, or 14% of the gap (35% at worst), and mostly too high, where guessing mid-gap is 26% off. Any that it didn't find in the gap (5) count as at its edge. That passed our mark. The tests of the method as it's run here weren't blind: the calculation, and our rules for which values count, were refined after results on those cases had been seen, though nothing was fitted to them. Formation energies were checked only for 8 interstitial 3d metals in Si, and were 0.43 eV (16%) from measured ones on average, and mostly too low.", "formation_energies": "They are VASP's, all raised by 0.07 eV, which is our DFT code's difference from it on single points at a charge of 0, each with its own elements. That is because VASP's PAW files here are lighter."}, "values": {"host_band_gap_in_HSE06_eV": 2.85, "stable_charges": [0], "transition_levels": [], "formation_energy_with_fermi_level_at_valence_band_top_eV": {"0": 0.43}, "formation_energy_with_fermi_level_in_mid_gap_eV": 0.43, "growth_for_these_energies": {"favours_the_defect": "most", "chemical_potentials_from_elements_at_0_K_eV": {"Zr": -5.63, "Sn": 0.0}, "in_equilibrium_with": ["solid ZrO₂ from the Materials Project"]}}, "bader_charges": {"method": "Bader's partition of r²SCAN's density in our DFT code, on VASP's structures and spins, in units of e. They are usually much smaller than formal charges.", "by_the_cell's_charge": {"0": {"guest": 2.74, "atom_that_it_replaces": 2.63, "nearest_neighbours": [{"element": "O", "count": 6, "mean_charge": -1.33, "in_the_perfect_crystal": -1.31}]}}}, "second_code": {"method": "Our DFT code repeated the stable states in r²SCAN as single points on VASP's structures and spins, with its own PAW files and its own energies of the elements. It then searched each for a lower electronic state, with the spin free and the atoms held. The structures, the band edges, any change in a larger supercell and any hydrogen-like estimate are taken from the first calculation, so those aren't checked. For a localised carrier only the closed shell at its structure was repeated, since its energy is taken from that.", "formation_energy_from_the_elements_in_mid_gap": {"VASP_eV": -5.26, "dft_eV": -5.2, "difference_as_percent": 1.2}, "search_by_charge": {"0": "It found no state more than 0.05 eV lower."}}}, "HSE06": {"method": {"name": "HSE06 supercell at one k-point, with the atoms relaxed from where r²SCAN left them after a search in PBEsol, and corrected for its size, with r²SCAN's changes of energy in a larger supercell of 144 atoms", "program": "Our DFT code, after the semilocal runs in VASP 6.6.1, with our own scripts for the search, the relaxations and the size correction", "known_error": "As it's run here, against 33 measured levels of 4d and 5d metals on a site (21 in Si or Ge), this method was 0.12 eV off on average, or 10% of the gap (32% at worst), and mostly too high, where guessing mid-gap is 26% off. Any that it didn't find in the gap (6) count as at its edge. That passed our mark. The tests of the method as it's run here weren't blind: the calculation, and our rules for which values count, were refined after results on those cases had been seen, though nothing was fitted to them."}, "values": {"host_band_gap_eV": 2.86, "stable_charges": [0], "further_charges_may_be_stable": true, "transition_levels": []}}, "DD-RSH-CAM": {"method": {"name": "DD-RSH-CAM supercell at one k-point, with the atoms relaxed from where r²SCAN left them after a search in PBEsol, and corrected for its size, with r²SCAN's changes of energy in a larger supercell of 144 atoms", "program": "Our DFT code, after the semilocal runs in VASP 6.6.1, with our own scripts for the search, the relaxations and the size correction", "known_error": "As it's run here, against 31 measured levels of 4d and 5d metals on a site (21 in Si or Ge), this method was 0.17 eV off on average, or 13% of the gap (32% at worst), and mostly too high, where guessing mid-gap is 25% off. Any that it didn't find in the gap (6) count as at its edge. That passed our mark. It gave no value for 2 more. The tests of the method as it's run here weren't blind: the calculation, and our rules for which values count, were refined after results on those cases had been seen, though nothing was fitted to them."}, "values": {"host_band_gap_eV": 4.14, "stable_charges": null, "transition_levels": [{"charges": "+2/+1", "above_valence_band_eV": null, "below_conduction_band_eV": null}, {"charges": "+1/0", "above_valence_band_eV": null, "below_conduction_band_eV": null}]}}}, "agreement": "The functionals r²SCAN and HSE06 agree that this defect stays neutral, with no donor or acceptor level. Further charges may be stable in HSE06. The defect has no settled list of charges in DD-RSH-CAM. No level has a value in two of them. Levels that aren't settled in DD-RSH-CAM are left out of this comparison, and may differ more. These results aren't independent: the hybrids start from r²SCAN's structures and spins, or from each other's, and try no other charge, and r²SCAN takes HSE06's band edges.", "formation_energy_from_the_elements_in_mid_gap": {"about": "The guest comes from its element at 0 K, and any atom that it replaces returns to its own, so no compound limits their chemical potentials. The Fermi level is in the middle of HSE06's gap, and each method has its own lowest charge there. The elements have r²SCAN's structures and magnetic orders in each method, but for weak moments and moves worth under 0.05 eV, and any change that r²SCAN found in a larger supercell is added in each. Unless it's noted otherwise, the r²SCAN and rev-vdW-DF2 values are VASP's, shifted by our DFT code's difference from it on single points in r²SCAN. The HSE06 value comes from the same code and supercells as its levels, with no dispersion forces. The rev-vdW-DF2 value comes from single points in VASP on r²SCAN's structures and spins, at each charge within 0.5 eV of the lowest in r²SCAN. HSE06's and rev-vdW-DF2's formation energies haven't been checked against measurements. HSE06's value rests on elemental Zr, and a hybrid is poorly suited to a metal with partly filled d bands.", "r²SCAN": {"program": "VASP, shifted towards our DFT code", "charge": 0, "energy_eV": -5.2}, "HSE06": {"program": "our DFT code", "charge": 0, "energy_eV": -5.36, "by_charge_with_fermi_level_at_valence_band_top_eV": {"0": -5.36}}, "rev-vdW-DF2": {"program": "VASP, shifted towards our DFT code", "charge": 0, "energy_eV": -5.01}, "agreement": {"on_the_sign": "they agree", "spread_eV": 0.35, "spread_as_percent_of_the_mean_size": 7}}, "explaining_quantities": {"about": "These are for the first supercell, and the charges that came out stable, except those whose energy is only an estimate. Each functional relaxes from the last one's structure, and stops once it's predicted to gain under 8 meV more (16 in r²SCAN, after its first step), so distances may be a few hundredths of an Å off its own minimum, or still the last one's. One k-point can split bonds that should be equal, by as much as 6% for a soft centre in a narrow gap, and so a splitting of that size doesn't show a real distortion. A guest's move off its site may be false too. Orbitals are Kohn–Sham ones at the supercell's one k-point, which misses the band edges, and count from that functional's own valence-band top with no correction for the cell's charge, so they aren't transition levels. The nearest atoms needn't all be bonded.", "host_band_edges_on_r²SCAN's_structure_with_the_mean_potentials_aligned": {"r²SCAN": {"valence_band_top_eV": 0.0, "conduction_band_bottom_eV": 1.8}, "HSE06": {"valence_band_top_eV": -0.92, "conduction_band_bottom_eV": 1.93}}, "host_static_permittivity_in_r²SCAN_principal_values": [9.6, 12.0, 12.0], "r²SCAN": {"moments_and_shares": "within VASP's atomic spheres", "nearest_atoms_of_the_replaced_atom_Å": {"O": [2.06, 2.06, 2.07, 2.07, 2.07, 2.07]}, "by_charge": {"+1": {"is_settled": false, "nearest_atoms_Å": {"O": [1.99, 2.06, 2.07, 2.07, 2.1, 2.3]}, "guest_off_its_site_Å": 0.22, "largest_move_of_a_host_atom_Å": 0.12, "percent_of_the_trapped_carrier_on_the_guest": 0}, "0": {"nearest_atoms_Å": {"O": [2.09, 2.09, 2.1, 2.1, 2.1, 2.1]}, "guest_off_its_site_Å": 0.0, "largest_move_of_a_host_atom_Å": 0.03, "the_cell's_moment_μB": 0, "highest_filled_orbital": {"eV": -0.16, "percent_on_the_guest": 0}, "lowest_empty_orbital": {"eV": 2.9, "percent_on_the_guest": 0}}}}, "HSE06": {"moments_and_shares": "Hirshfeld's and Voronoi's, in our DFT code", "nearest_atoms_of_the_replaced_atom_Å": {"O": [2.06, 2.06, 2.06, 2.06, 2.06, 2.06]}, "by_charge": {"0": {"nearest_atoms_Å": {"O": [2.09, 2.09, 2.09, 2.09, 2.09, 2.09]}, "guest_off_its_site_Å": 0.0, "largest_move_of_a_host_atom_Å": 0.03, "the_cell's_moment_μB": 0, "highest_filled_orbital": {"eV": -0.15, "percent_on_the_guest": 0}, "lowest_empty_orbital": {"eV": 3.99, "percent_on_the_guest": 0}}}}, "DD-RSH-CAM": {"moments_and_shares": "Hirshfeld's and Voronoi's, in our DFT code", "nearest_atoms_of_the_replaced_atom_Å": {"O": [2.06, 2.06, 2.06, 2.06, 2.07, 2.07]}, "by_charge": {"+2": {"is_settled": false, "nearest_atoms_Å": {"O": [1.96, 1.97, 2.06, 2.09, 2.14, 2.24]}, "guest_off_its_site_Å": 0.36, "largest_move_of_a_host_atom_Å": 1.1, "the_cell's_moment_μB": 0, "highest_filled_orbital": {"eV": -0.19, "percent_on_the_guest": 0}, "lowest_empty_orbital": {"eV": 5.12, "percent_on_the_guest": 0}}, "+1": {"is_settled": false, "nearest_atoms_Å": {"O": [1.98, 2.07, 2.08, 2.08, 2.1, 2.31]}, "guest_off_its_site_Å": 0.21, "largest_move_of_a_host_atom_Å": 0.16, "the_cell's_moment_μB": 1, "moment_on_the_guest_μB": 0.0, "highest_filled_orbital": {"eV": -0.18, "percent_on_the_guest": 0}, "lowest_empty_orbital": {"eV": 3.62, "percent_on_the_guest": 2}}, "0": {"is_settled": false, "no_atom_moved_in_this_functional": true, "nearest_atoms_Å": {"O": [2.09, 2.09, 2.09, 2.09, 2.1, 2.1]}, "guest_off_its_site_Å": 0.0, "largest_move_of_a_host_atom_Å": 0.03, "the_cell's_moment_μB": 0, "highest_filled_orbital": {"eV": -0.14, "percent_on_the_guest": 0}, "lowest_empty_orbital": {"eV": 5.34, "percent_on_the_guest": 0}}}}}, "structure": {"host": {"relaxed_in": "r²SCAN", "relaxed_by": "our DFT code", "cell": {"a": 4.759, "c": 3.201}, "sites": [["Sn", "2a", 0, 0, 0], ["O", "4f", 0.3059, 0.3059, 0]], "starting_structure": "a measured one from the Crystallography Open Database"}, "defect_in_r²SCAN": {"supercell_vectors_Å": [[9.519, 0.0, 0.0], [0.0, 9.519, 0.0], [0.0, 0.0, 9.603]], "the_16_nearest_atoms_from_the_guest_by_charge_Å": {"+1, not settled": [["O", -0.82, 0.83, 1.61], ["O", -0.79, 0.79, -1.73], ["O", -1.3, -1.6, -0.11], ["O", 1.61, 1.31, -0.12], ["O", 1.05, -1.04, 1.5], ["O", 1.09, -1.08, -1.72], ["Sn", 0.16, -0.16, 3.13], ["Sn", 0.09, -0.08, -3.34], ["O", -3.11, 1.28, -0.08], ["O", -1.28, 3.12, -0.08], ["Sn", -2.28, 2.29, 1.53], ["Sn", -2.26, 2.26, -1.7], ["Sn", -2.24, -2.54, 1.51], ["Sn", 2.55, 2.24, 1.51], ["O", -1.3, -1.6, 3.1], ["O", 1.61, 1.3, 3.1]], "0": [["O", 1.48, 1.48, 0.0], ["O", -1.48, -1.48, 0.0], ["O", -0.94, 0.93, 1.63], ["O", -0.94, 0.93, -1.63], ["O", 0.94, -0.94, 1.63], ["O", 0.94, -0.94, -1.63], ["Sn", 0.0, 0.0, 3.21], ["Sn", 0.0, 0.0, -3.21], ["O", -1.45, 3.3, 0.0], ["O", -3.3, 1.45, 0.0], ["O", 1.45, -3.3, 0.0], ["O", 3.3, -1.46, 0.0], ["Sn", -2.39, 2.38, 1.6], ["Sn", -2.39, 2.38, -1.61], ["Sn", 2.39, -2.39, 1.6], ["Sn", 2.39, -2.39, -1.61]]}}}, "notes": {"on all the methods": ["Charges from +2 to −2 were calculated, in a supercell of 72 atoms whose images lie 9.5 Å apart. There, at one mean-value k-point, away from Γ, VASP relaxed 24 defect structures with PBEsol, and then, with r²SCAN, the best at each charge that the defect held. A relaxation stops, often at its first step in the second functional, once it is predicted to gain under 4 meV more in the first or 8 meV in the second (16 after its first step), and that gain is counted. One that runs out of steps may have up to 50 meV left. The size correction (after Kumagai and Oba) uses a static permittivity of 9.6 to 12.0 by axis. Of the structures in PBEsol, 4 began from random distortions, at a charge of 0. Where PBEsol left other forms near the best there, the lowest few were relaxed in r²SCAN too. Last, one in PBEsol began from the best structure of a nearby charge. That stage found no clearly lower state that is counted.", "An electron that might trap itself beside it wasn't sought.", "Only the nearest neighbours are listed, so longer bonds may be left out.", "Every value leaves out spin–orbit coupling, which in r²SCAN hardly changes the host's gap.", "The host was relaxed with its symmetry kept. On a coarser k-mesh that both codes took, VASP's gap with the supercell's PAW files differs from our DFT code's in HSE06 by −0.016 eV (−0.5%), and in DD-RSH-CAM by −0.038 eV (−0.9%).", "DD-RSH-CAM's share of exact exchange comes from the electronic permittivity in r²SCAN, and wasn't made self-consistent. Fitted to the screening in the random-phase approximation on r²SCAN's bands, its inverse range is 1.46 Å⁻¹.", "The search can still miss a lower structure. In 91 settled defects of a random sample, twelve further random starting structures at each charge that they held lowered the least energy at some Fermi level by over 0.1 eV in 11, in r²SCAN's first supercell. The median of those falls was 0.4 eV (17% of the gap), and the largest 1.9 eV. Counting unstable charges too, 27 of 424 states fell by over 0.1 eV. This record's values include no such further random structures.", "To scale any error here, 0.1 eV is 3.5% of this crystal's gap in HSE06. The tests and other runs of ours that the methods' notes cite mostly used earlier builds of the programs."], "on r²SCAN": ["Aligned by the mean electrostatic potential, HSE06's valence-band top lies 0.92 eV below r²SCAN's, and its conduction-band bottom 0.13 eV above r²SCAN's, whose gap is 1.80 eV with the supercell's settings. Unless it is said below, a deep level stays put while those edges move, so its depth changes by that edge's shift.", "With r²SCAN, VASP also relaxed the states that are stable or nearly so in a larger supercell, of 144 atoms whose images lie 13.5 Å apart, and corrected them likewise. That changed their energies by +0.02 eV at +1 with the hole trapped and 0.00 eV at 0. The results include those changes, while the structures and the relaxation that follows a capture are the first cell's. Any other charge takes the change of the nearest one that was repeated without a trapped carrier. Counting from the valence-band top, the first cell alone gave (+1/0) at 0.27 eV. Not all of that is settled.", "At a charge of 0, it has 6 O at 2.09 Å, where Sn had 6 O at 2.06 Å. At a charge of +1 the defect has the localised hole. 76% of its orbital is on one O. The O's 2 bonds to Sn, of 2.06 Å, lengthen by 0.08 Å, and its bond to Zr, of 2.10 Å, lengthens by 0.21 Å.", "At a charge of +2 it or the atoms near it can rearrange, but the best such structure that was found misses being stable by 0.57 eV where it comes nearest: it has 6 O at 1.97 to 2.27 Å, where Sn had 6 O at 2.06 Å, and lies 0.4 Å off the site, and one O atom has moved 1.0 Å off its site, and two O have formed a bond of 1.51 Å.", "The following capture's numbers are only for information, and aren't settled, since the energy of one of its two charges isn't. At a charge of +1 the defect can capture an electron from the conduction-band bottom, which frees 2.60 eV. The atoms then move, by 2.9 amu^½ Å in mass-weighted distance, and give 1.06 eV to phonons, so the emission peaks at 1.54 eV. Of that relaxation, 0.30 eV is the correction for the cell's size, mostly for the ions' polarisation beyond it. The motion and its forces are only those within the cell. By the forces that set off that motion, the phonons' mean energy is 50 meV, and so the Huang–Rhys factor is 21. That makes the band 0.54 eV wide at half its height in the cold, and 0.63 eV at 300 K. The two states' parabolas cross 0.56 eV up, which is the classical barrier to capture without light. Any error in HSE06's gap passes into these energies.", "Where Zr has a partly filled d or f shell, its levels are less sure, since r²SCAN misplaces such a shell.", "A hole traps itself beside it by 0.25 eV, and in the perfect crystal by 0.19 eV, so the defect hardly binds it, and the energy and levels at a charge of +1 aren't counted.", "These numbers aren't settled, and are only for information. With the Fermi level at the valence-band top, the formation energy came out at 0.76 eV at a charge of +2 and 0.19 eV at +1. A localised carrier's energy is from an orbital of the distorted cell without it, and moves with its band edge from r²SCAN to HSE06. Counted from the valence-band top, the runs put the level (+1/0) at 0.25 eV.", "O₂ is taken as no richer than at 1000 K and 1 bar, and all else is at 0 K.", "HSE06 often makes so wide a gap too narrow, by a few tenths of an eV or, in the widest, by over 2 eV, so levels may lie further from one edge or both than is given, and one just inside the true gap may be missed. The edges' error also passes into the formation energies of charged states, and of those with a shallow or localised carrier.", "The chemical potentials rest on energies at 0 K in r²SCAN, by our DFT code, of the elements, the host and any competing phases, each relaxed within its symmetry and searched for lower magnetic states in small cells. Those phases were picked from lists of known and predicted crystals by earlier calculations and learned potentials' estimates, so one may have been missed. Unmeasured cells that seem to be only the host with a little of the guest weren't counted.", "The formation energy depends only on the difference between the two chemical potentials, and other pairs may give the same."], "on HSE06": ["Our DFT code then relaxed the perfect cell and three of the defect's structures in HSE06, on the same lattice. The perfect cell's atoms hardly moved. The valence-band top and the gap of 2.86 eV are HSE06's by our DFT code for the crystal's own cell, whose atoms were relaxed likewise, but on a k-mesh and with its symmetry kept. That widened the gap by 0.01 eV.", "The study in r²SCAN has these doubts. A hole traps itself beside it by 0.25 eV, and in the perfect crystal by 0.19 eV, so the defect hardly binds it, and the energy and levels at a charge of +1 aren't counted. The hybrid started only from its structures, so a level beside a charge of +1 isn't settled here either.", "At each structure's end our DFT code searched for a lower electronic state, with the net spin free. The atoms were held in that search, so it can miss a state that is lower only once they have moved. For the states that count it found none more than 0.03 eV lower.", "With r²SCAN, VASP also relaxed the states that are stable or nearly so in a larger supercell, of 144 atoms whose images lie 13.5 Å apart, and corrected them likewise. That changed their energies by +0.02 eV at +1 and 0.00 eV at 0. HSE06 wasn't run in that cell, and its energies at those charges are given the same changes. Any other charge takes the change of the nearest one that was repeated without a trapped carrier. Where its own hole is spread and not trapped, that state takes the change of the one without it.", "The defect is neutral at every Fermi level, with no level found in the gap. No positive state was found to be stable in the gap (though the crossing (+1/0) lies only 0.02 eV inside the valence band). No negative state was found to be stable in the gap.", "Counting from the valence-band top, the study from r²SCAN's energies, in HSE06's gap of 2.85 eV on r²SCAN's structure, has (+1/0) at 0.25 eV. That study's energy at a charge of +1 isn't plain r²SCAN's, whose self-interaction tends to spread a carrier. The trapped hole's energy is taken from its orbital, as calculated in the same structure without that carrier. Not all of that study's levels are settled.", "At a charge of 0, it has 6 O at 2.09 Å, where Sn had 6 O at 2.06 Å.", "At a charge of +2 it can rearrange, but the best such structure that was found misses being stable by 0.16 eV where it comes nearest: it has 6 O at 1.96 to 2.24 Å, where Sn had 6 O at 2.06 Å, and lies 0.4 Å off the site, and one O atom has moved 1.1 Å off its site, and two O have formed a bond of 1.48 Å.", "The defect's own relaxation in HSE06 gained 0.06 eV at +2, 0.02 eV at +1 and 0.00 eV at 0.", "Where Zr has a partly filled d or f shell, its levels are less sure, since its starting structures and spins come from semilocal functionals, and a hybrid too can misplace such a shell.", "HSE06 often makes so wide a gap too narrow, by a few tenths of an eV or, in the widest, by over 2 eV, so levels may lie further from one edge or both than is given, and one just inside the true gap may be missed."], "on DD-RSH-CAM": ["Our DFT code then relaxed the perfect cell and three of the defect's structures in DD-RSH-CAM, on the same lattice. The perfect cell's atoms moved by up to 0.01 Å, which gained 0.02 eV, and the defect's structures were given the same moves beforehand. The valence-band top and the gap of 4.14 eV are DD-RSH-CAM's by our DFT code for the crystal's own cell, whose atoms were relaxed likewise, but on a k-mesh and with its symmetry kept. That widened the gap by 0.02 eV. DD-RSH-CAM's share of exact exchange falls from 100% at short range to 24% at long range, which is the inverse of the crystal's electronic permittivity, and is half way between at 0.3 Å.", "The study in r²SCAN has these doubts. A hole traps itself beside it by 0.25 eV, and in the perfect crystal by 0.19 eV, so the defect hardly binds it, and the energy and levels at a charge of +1 aren't counted. The hybrid started only from its structures, so a level beside a charge of +1 isn't settled here either.", "At each structure's end our DFT code searched for a lower electronic state, with the net spin free. The atoms were held in that search, so it can miss a state that is lower only once they have moved. For the states that count it found none more than 0.03 eV lower.", "With r²SCAN, VASP also relaxed the states that are stable or nearly so in a larger supercell, of 144 atoms whose images lie 13.5 Å apart, and corrected them likewise. That changed their energies by +0.02 eV at +1 and 0.00 eV at 0. DD-RSH-CAM wasn't run in that cell, and its energies at those charges are given the same changes. Any other charge takes the change of the nearest one that was repeated without a trapped carrier. Where its own hole is spread and not trapped, that state takes the change of the one without it.", "As the Fermi level rises through the gap, the defect's charge seems to go from +2 to +1, then 0. (+2/+1) isn't settled, and came out 0.61 eV above the valence-band top and 3.53 eV below the conduction-band bottom. (+1/0) isn't settled, and came out 1.21 eV above the valence-band top and 2.94 eV below the conduction-band bottom. No negative state was found to be stable in the gap.", "Counting from the valence-band top, the study from r²SCAN's energies, in HSE06's gap of 2.9 eV, has (+1/0) at 0.25 eV. That puts (+1/0) 2.60 eV below HSE06's conduction-band bottom. That study's energy at a charge of +1 isn't plain r²SCAN's, whose self-interaction tends to spread a carrier. The trapped hole's energy is taken from its orbital, as calculated in the same structure without that carrier. Not all of that study's levels are settled.", "At a charge of 0, it has 6 O at 2.09 Å, where Sn had 6 O at 2.06 Å. At a charge of +1, with one unpaired electron and 88% of the atoms' spin on one O, it has 6 O at 1.98 to 2.31 Å, where Sn had 6 O at 2.06 Å. At a charge of +2, it has 6 O at 1.96 to 2.24 Å, where Sn had 6 O at 2.06 Å, and lies 0.4 Å off the site, and one O atom has moved 1.1 Å off its site, and two O have formed a bond of 1.45 Å.", "The defect's own relaxation in DD-RSH-CAM gained 0.14 eV at +2, 0.06 eV at +1 and 0.00 eV at 0.", "The following capture's numbers are only for information, and aren't settled, since its level isn't. At a charge of +1 the defect can capture an electron from the conduction-band bottom, which frees 2.94 eV. The atoms then move, by 3.3 amu^½ Å in mass-weighted distance, and give 1.44 eV to phonons, so the emission peaks at 1.49 eV. Of that relaxation, 0.30 eV is the correction for the cell's size, mostly for the ions' polarisation beyond it. The motion and its forces are only those within the cell. By the forces that set off that motion, the phonons' mean energy is 48 meV, and so the Huang–Rhys factor is 30. That makes the band 0.62 eV wide at half its height in the cold, and 0.73 eV at 300 K. The two states' parabolas cross 0.39 eV up, which is the classical barrier to capture without light. Any error in DD-RSH-CAM's gap passes into these energies.", "Where Zr has a partly filled d or f shell, its levels are less sure, since its starting structures and spins come from semilocal functionals, and a hybrid too can misplace such a shell.", "In our tests on oxides of Zn, Cd or main-group metals, DD-RSH-CAM's gap was usually wider than the measured one, in nine of them by 0.7 eV on average. So this gap may be too wide, and levels may lie nearer one edge or both than is given.", "The search can miss holes that are trapped on separate anions, and the hybrid was given a further start for them only where its notes say so, on one choice of atoms. So a state with several holes may lie lower than any here, by some tenths of an eV or more, which would move or add levels on the valence band's side.", "At a charge of +2, some of the holes are in a bond between the host's own O atoms. In DD-RSH-CAM the lowest such bond that we found in the perfect crystal, calculated likewise, has its own level (+2/0) 0.72 eV above the valence-band top.", "This Zr has no valence electron left to give once the defect's charge is 0, so at +2 the further holes are on the host's atoms."]}, "run_times": ["HSE06 single point, with a search for lower states, in our DFT code (72 atoms): 282 s on 8 vCPUs (AMD EPYC).", "HSE06 relaxation, with a search for lower states, in our DFT code, 4 runs (72 atoms): 135 to 1,089 s each on 8 vCPUs (AMD EPYC, Intel Xeon).", "HSE06 band edges of the host in our DFT code (6 atoms): 7 s on 16 vCPUs (AMD EPYC).", "HSE06 relaxation of the host's own cell in our DFT code (6 atoms): 16 s on 8 vCPUs (AMD EPYC).", "HSE06 band edges of the host in our DFT code (6 atoms): 15 s on 8 vCPUs (AMD EPYC).", "DD-RSH-CAM single point, with a search for lower states, in our DFT code (72 atoms): 334 s on 8 vCPUs (AMD EPYC).", "DD-RSH-CAM relaxation, with a search for lower states, in our DFT code, 4 runs (72 atoms): 217 to 1,887 s each on 8 vCPUs (AMD EPYC, Intel Xeon).", "DD-RSH-CAM band edges of the host in our DFT code (6 atoms): 11 s on 16 vCPUs (AMD EPYC).", "DD-RSH-CAM relaxation of the host's own cell in our DFT code (6 atoms): 16 s on 8 vCPUs (AMD EPYC).", "DD-RSH-CAM band edges of the host in our DFT code (6 atoms): 15 s on 8 vCPUs (AMD EPYC).", "DD-RSH-CAM single point, with a search for lower states, in our DFT code (72 atoms): 12 s on one H200.", "HSE06 single point of a reference in our DFT code, 2 runs (2 atoms): 22 to 41 s each on 8 vCPUs (AMD EPYC).", "r²SCAN single point, with a search for lower states, in our DFT code, 3 runs (72 atoms): 32 to 38 s each on 8 vCPUs (AMD EPYC).", "r²SCAN single point of a reference in our DFT code, 2 runs (2 atoms): 3 to 8 s each on 8 vCPUs (AMD EPYC)."]}